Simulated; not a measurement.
{"formula": "MoCr2MnB4", "space_group": "Pmm2", "property": "Bader charges", "method": {"name": "r²SCAN, with Bader's analysis of the density", "program": "our DFT code", "known_error": "In our tests on over 100 crystals, our DFT code's and VASP's mean charges of an element differed by 0.01 e in the median, and by about 0.3 e at most, in perchlorates, where our DFT code's match a calculation with all the electrons."}, "notes": ["Sites are numbered by element in the order of the structure's list, and are given only where an element's atoms differ by 0.05 e or more.", "A Bader charge is not an oxidation state: in a salt it's usually smaller, and in an alloy it also counts how the atoms share the space.", "Our own script averages the atoms' charges, and gives any maximum of the density on a bond between two like atoms of a non-metal or metalloid to those atoms.", "Electrons between the atoms, as in an electride, count as an atom's unless the density has a maximum there.", "The remaining notes are on the crystal's structure and ground state.", "r²SCAN puts the magnetic metals Cr, Fe and Co too low in energy beside many of their compounds, so one that has been made can seem unstable, most of all where that element is among its competing phases.", "r²SCAN can give a metal moments that are too large, or that the real one lacks, and can choose the wrong order."], "structure": {"cell": {"a": 2.962, "b": 3.008, "c": 8.006}, "sites": [["Mo", "1a", 0, 0, 0], ["Cr", "1b", 0, 0.5, 0.4976], ["Cr", "1c", 0.5, 0, 0.7027], ["Mn", "1d", 0.5, 0.5, 0.2201], ["B", "1a", 0, 0, 0.2964], ["B", "1b", 0, 0.5, 0.7779], ["B", "1c", 0.5, 0, 0.4227], ["B", "1d", 0.5, 0.5, 0.9048]], "relaxed_in": "r²SCAN", "starting_structure": "a calculated one, made by putting other elements into a structure from the Materials Project or the Crystallography Open Database and relaxing it with the learned potential PET-OMat"}, "values": {"mean_charges_e": {"Mo": 0.73, "Cr": 0.87, "Mn": 0.69, "B": -0.79}, "charges_of_unlike_sites_e": {"B1": -0.76, "B2": -0.78, "B3": -0.82, "B4": -0.8}, "mean_basin_volumes_Å3": {"Mo": 12.3, "Cr": 8.9, "Mn": 9.1, "B": 8.0}}, "ground_state": {"method": "r²SCAN", "program": "our DFT code", "energy_above_hull_meV_per_atom": 35, "magnetic_order": "antiferromagnetic"}, "run_times": {"this_property": ["Our DFT code, r²SCAN single point with Bader charges (16 atoms, 630 k-points, spin-polarised): 2.0 min on 16 vCPUs (AMD EPYC)."]}}